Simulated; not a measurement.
{"formula": "KYb(NH2)4", "space_group": "C2/c", "property": "orbital make-up of the electronic states", "method": {"name": "r²SCAN, with Löwdin's projections of the states", "program": "our DFT code", "known_error": "In our tests on 61 crystals, our DFT code and VASP agreed within 0.05 eV on a centre and 1 point on a share nine times in ten, but another choice of orbitals often changes a share by 10 to 60% of itself, and typically moves a centre by 0.1 eV, or by 0.3 for an early metal's d and 0.7 for a metal's p."}, "notes": ["Our DFT code projects the states on free atoms' orbitals, made orthogonal by Löwdin's method, and our own script averages over energy, so counts and shares are approximate.", "A shell's centre is the mean energy of the middle 80% of its filled states, over all its element's atoms, and its marks are the means around their 10% and 90% points. Its count includes its share of the bonds, so a formally empty shell has one too.", "What a shell has below the lowest energy that is counted, as in the 2s bands of N, O and F, is left out, so its count can be short.", "Energies are from the valence-band top, and states are counted down to −12 eV, or −17 for K 3p. A shell may have gaps between its marks, so its centre is a mean and needn't be a level. Weight in a distant band can pull a mark far out, and the centre too.", "The shares of the highest filled and the lowest empty state are means over any states that are degenerate with them. Those within 0.3 eV can differ, since a flatter band nearby can outweigh that state.", "The rest of the states lies in shells that aren't named, such as most elements' outer s, or in no orbital, as between the atoms. Most metals' empty p shells aren't projected on, so their neighbours' counts and shares take in part of that weight.", "The d shell of Yb is wide enough to take in part of the neighbours' states, so its weight in the filled states can be too high.", "These states are calculated without spin–orbit coupling, which would split Yb 4f.", "The remaining notes are on the crystal's structure and ground state.", "r²SCAN binds trivalent Yb too weakly, by about 0.6 eV for each Yb atom beyond its usual error, and divalent YbCl₂ by 0.4, in our tests against measurement. It also puts Yb's filled 4f levels too high, which narrows the gap of a compound of divalent Yb or closes it.", "Beside the open 4f shell of trivalent Ce, Eu or Yb, the gap in r²SCAN usually opens at the 4f levels, and was 4 to 8 times too narrow in our tests on five oxides.", "With spin–orbit coupling a gap in r²SCAN is usually too narrow, so it needn't be nearer the real one than the gap without.", "r²SCAN can choose the wrong magnetic order, or give one to a crystal that really has none."], "caution": "The crystal's structure or ground state is in some doubt; see the notes after the results.", "values": {"filled_shells": {"K 3p": {"electrons_per_atom": 6.0, "centre_eV": -12.71, "lower_mark_eV": -12.8, "upper_mark_eV": -12.6}, "Yb 5d": {"electrons_per_atom": 1.2, "centre_eV": -2.65, "lower_mark_eV": -5.7, "upper_mark_eV": -0.6}, "Yb 4f": {"electrons_per_atom": 13.1, "centre_eV": -1.26, "lower_mark_eV": -2.2, "upper_mark_eV": -0.3}, "N 2p": {"electrons_per_atom": 4.4, "centre_eV": -2.97, "lower_mark_eV": -6.3, "upper_mark_eV": -0.4}, "H 1s": {"electrons_per_atom": 0.4, "centre_eV": -5.77, "lower_mark_eV": -6.6, "upper_mark_eV": -3.1}}, "shares_within_0.3_eV_of_the_valence_band_top_percent": {"N 2p": 48, "Yb 4f": 47, "Yb 5d": 2, "the rest": 3}, "shares_within_0.3_eV_of_the_conduction_band_bottom_percent": {"Yb 4f": 86, "N 2p": 11, "Yb 5d": 1, "the rest": 1}, "shares_of_the_highest_filled_state_percent": {"Yb 4f": 60, "N 2p": 35, "Yb 5d": 3, "the rest": 2}, "shares_of_the_lowest_empty_state_percent": {"Yb 4f": 92, "N 2p": 6, "the rest": 1}, "other_spins_edge_below_the_valence_band_top_eV": 0.16, "other_spins_edge_above_the_conduction_band_bottom_eV": 2.22, "top_and_bottom_have_opposite_spins": false}, "structure": {"cell": {"a": 7.194, "b": 16.335, "c": 5.903, "beta": 120.28}, "sites": [["K", "4e", 0, 0.1941, 0.25], ["Yb", "4e", 0, 0.4358, 0.25], ["N", "8f", 0.2137, 0.4562, 0.708], ["N", "8f", 0.2101, 0.3368, 0.2071], ["H", "8f", 0.1435, 0.3094, 0.0272], ["H", "8f", 0.1339, 0.0212, 0.2079], ["H", "8f", 0.1444, 0.1441, 0.7628], ["H", "8f", 0.2151, 0.4176, 0.8449]], "relaxed_in": "r²SCAN", "starting_structure": "a guess, made by putting other elements into another crystal's structure, and relaxing or resizing it with learned potentials"}, "ground_state": {"method": "r²SCAN", "program": "our DFT code", "energy_above_hull_meV_per_atom": 0, "magnetic_order": "ferromagnetic", "kind_of_order_is_decided_in_this_method": false}, "notes_on_the_results": {"notes": ["The highest energy at which K 3p holds most of the states is −12.53 eV, and the next band begins 5.65 eV above that.", "The remaining notes are on the crystal's structure and ground state.", "The magnetic order is undecided, since the lowest states are too close to rank with confidence."]}, "run_times": {"this_property": ["Our DFT code, r²SCAN single point with density of states (28 atoms, 6×6×6 k-mesh, 11×11×11 k-mesh for the density of states, spin-polarised): 94 s on 16 vCPUs (AMD EPYC)."]}}